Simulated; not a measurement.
{"formula": "ZnGeO3", "space_group": "R-3", "property": "point defect", "of": {"defect": "F on O's site"}, "method": {"name": "HSE06 supercell at one k-point, with the atoms held where r²SCAN left them after a search in PBEsol, and corrected for its size", "program": "VASP 6.6.1, with our DFT code for the band gap and the permittivities, and pydefect 0.10.1 for the correction", "known_error": "Twenty donors' levels were 0.13 eV from measured ones on average, but the eight deeper than 0.1 eV were 0.3 off and the worst 1.2."}, "notes": ["Charges from +1 to −1 were calculated, in a supercell of 80 atoms whose images lie 9.9 Å apart. There, at one mean-value k-point, away from Γ, VASP relaxed nine defect structures with PBEsol, and then, with r²SCAN, the best at each charge that the defect held. A relaxation stops, often at its first step in the second functional, once it is predicted to gain under 4 meV more in the first or 8 meV in the second, and that gain is counted. One that runs out of steps may have up to 50 meV left. The size correction (after Kumagai and Oba) uses a static permittivity of 11.9 to 18.6 by axis.", "Only the nearest neighbours are listed, so longer bonds may be left out.", "The remaining notes are on the crystal's structure and ground state.", "The gap in r²SCAN is typically 20 to 30% too narrow, by our tests."], "caution": "Some of these results are doubtful; see the notes after them.", "values": {"host_band_gap_eV": 4.42, "stable_charges": [1, 0], "transition_levels": [{"charges": "+1/0", "above_valence_band_eV": 4.4, "below_conduction_band_eV": 0.02, "kind": "shallow donor"}]}, "structure": {"cell": {"a": 4.966, "c": 13.852}, "sites": [["Zn", "6c", 0, 0, 0.1326], ["Ge", "6c", 0, 0, 0.3437], ["O", "18f", 0.015, 0.3765, 0.9237]], "relaxed_in": "r²SCAN", "starting_structure": "a calculated one from the Materials Project"}, "ground_state": {"method": "r²SCAN", "program": "our DFT code", "energy_above_hull_meV_per_atom": 16, "magnetic_order": "none"}, "notes_on_the_results": {"notes": ["VASP then ran HSE06 on two of the defect's structures and on the perfect cell, with the atoms held. Those are the states that were stable in r²SCAN or might become so, and the hybrid hasn't tested any other charge. The valence-band top is the perfect cell's highest level, moved by r²SCAN's step from its k-point to the true top, and the gap of 4.4 eV is HSE06's by our DFT code.", "As the Fermi level rises through the gap, the defect's charge goes from +1 to 0. (+1/0) is shallow: no deeper state of its electron was found, and a hydrogen-like model with a calculated band mass of 0.26 free-electron masses binds it by roughly 0.019 eV. No negative state was found to be stable in the gap.", "Counting from the valence-band top, the study from r²SCAN's energies, in the same gap, has (+1/0) shallow, about 0.019 eV from the conduction-band bottom by a hydrogen-like model.", "At a charge of +1, it has 2 Ge at 1.99 to 2.18 Å and 2 Zn at 2.12 to 2.43 Å, where O had 2 Ge at 1.87 to 1.93 Å and 2 Zn at 1.99 to 2.30 Å.", "In HSE06 some of the charge is in a band at a charge of 0, so that state is left out.", "At a charge of −1 the extra electrons spread widely from each of the search's usual starting structures that settled in PBEsol, whose conduction band lies too low. So four distorted starting structures were relaxed again at a k-point where that band lies 0.86 eV higher. The lowest structure that kept those electrons localised was relaxed in r²SCAN at the usual k-point, and kept them there too.", "These further numbers aren't settled. A state at a charge of 0 isn't counted, since some of the charge is in a band. If it is counted, then by HSE06's own states, at +1 and 0, (+1/0) lies 0.76 eV inside the conduction band. The energy of so spread an electron depends on the cell. At its one k-point, the perfect crystal's lowest empty level lies 1.14 eV above the conduction-band bottom, and the electron gains up to 0.17 eV by exchange with itself.", "A shallow level's depth isn't the hybrid's own, since the model takes its mass and permittivity from the study in r²SCAN. HSE06 often makes so wide a gap too narrow, by a few tenths of an eV or, in the widest, by over 2 eV, so levels may lie further from one edge or both than is given, and one just inside the true gap may be missed.", "The remaining notes are on the crystal's structure and ground state.", "Learned potentials relaxed some other structures of this formula and put them higher, and DFT didn't calculate them, so one may still be lower."]}, "run_times": {"this_property": ["Our DFT code, r²SCAN single point (10 atoms, 98 k-points): 5 s on 4 vCPUs (Intel Xeon 6975P-C).", "Our DFT code, HSE06 single point with band energies (10 atoms, 4×4×4 k-mesh, bands at 1 k-point): 23 s on 16 vCPUs (AMD EPYC).", "Our DFT code, r²SCAN single point with band energies (10 atoms, 6×6×6 k-mesh, bands at 4 k-points): 7 s on 4 vCPUs (Intel Xeon Platinum 8175M).", "Our DFT code, r²SCAN DFPT Γ-point phonons, permittivity and Born charges with their ground state (10 atoms, 98 k-points, further k-points of its own for the field's response): 24 s on 4 vCPUs (AMD EPYC).", "pydefect, finite-size charge corrections, 14 runs: 2 to 4 s each on 4 vCPUs (AMD EPYC), summing to 40 s.", "Its runs, timed or not, include those on the perfect crystal, and the semilocal search for the defect's structures."]}}